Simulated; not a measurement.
{"material": "Pm-3m ZrIr₃(100) on Fm-3m TaC(100)", "family": "joints between two conductors", "design": {"substrate": "TaC", "film": "ZrIr3", "fit": 1}, "method": "One abrupt interface between two stoichiometric slabs in vacuum, at 0 K, with the film strained to the substrate. Indices are on the axes of each space group's standard setting. Each crystal was relaxed beforehand in r²SCAN+rVV10 in VASP. The learned potential PET-MAD ranked its faces and endings, and with D3 chose the arrangement, and but for magnetic metals and some other magnets set the film's thinning and inner displacements and each slab's far face, which DFT holds as they are. r²SCAN+rVV10 in our DFT code (PAW, 480 eV, dipole correction) relaxed up to 6 Å on each side of the interface, and the same atoms of each slab alone, for up to three pairs of endings. The values are those of the pair with the highest work of separation less the cost of its two cuts, which is the potential's less what the bare slabs gain in DFT.", "check_against_measurements": {"summary": "The works were compared with published values for 30 pairs. The 6 pairs of solid elements, whose values rest on estimated surface energies, were 0.27 J/m² off (root mean square), but the 24 of a metal on a carbide, nitride or boride, mostly measured as liquid drops and then raised by 28% (the median by which the solid metals' calculated surface energies exceed their liquids' measured surface tensions), were 1.3 J/m² too high on average, and their differences hardly beat predicting none (1.15 against 1.26 J/m²). The work functions of 41 faces, nearly all of elements, were 0.31 eV off, and 0.11 eV too low on average. Works between other compounds, and the distance, are unchecked. About a fifth of the library was added after this comparison: most of its magnets, ordered alloys and semimetals, every crystal of over 24 atoms, and those with Pr, Nd or a noble gas.", "properties": {"work of separation": {"bar": "missed, with an error in a change of 1.18 J/m², against a bar of 0.45 and 1.44 for predicting no change", "least_change_taken_as_resolved": "1.45 J/m²"}, "contact potential": {"bar": "missed, with an error in a change of 0.41 eV, against a bar of 0.30 and 0.82 for predicting no change", "least_change_taken_as_resolved": "0.45 eV"}}}, "warnings": ["Nothing tests how far the two crystals would react in time, or whether this interface could be grown. Other faces, endings or oxygen contents can give very different values."], "substrate": {"formula": "TaC", "space_group": "Fm-3m", "lattice_lengths_A": [4.455, 4.455, 4.455], "face": "(100)", "cells_in_the_ending": 1, "outer_planes_before_relaxing": "TaC, TaC at 2.2 Å", "on_the_relaxed_bare_face": "each element's outermost atom lies at a depth of 0.0 Å for C and 0.2 Å for Ta", "bare_work_function_eV": 3.53}, "film": {"formula": "ZrIr3", "space_group": "Pm-3m", "lattice_lengths_A": [3.943, 3.943, 3.943], "face": "(100)", "cells_in_the_ending": 1, "outer_planes_before_relaxing": "Ir₂, ZrIr at 2.0 Å", "on_the_relaxed_bare_face": "each element's outermost atom lies at a depth of 0.0 Å for Ir and 1.8 Å for Zr", "note": "The lattice lengths are the unstrained crystal's, and the bare levels the strained film's.", "bare_work_function_eV": 5.14}, "fit": "5 cells of ZrIr₃(100) on 8 of TaC(100), with [02-1] along [001], in 79.4 Å² and 156 atoms; the film is strained by +1.1% and +1.1% in the plane and −0.8% along its normal", "values": {"work_of_separation_J_per_m2": 3.93, "shortest_distance_across_A": 2.19, "contact_potential_eV": 1.61}, "standard_errors": {}, "definitions": {"work_of_separation_J_per_m2": "The energy to part the interface into two relaxed slabs, with the film still strained.", "shortest_distance_across_A": "The shortest distance between an atom of the substrate and one of the film.", "contact_potential_eV": "The film's work function less the substrate's, on the bare faces that join."}, "search": ["the learned potential PET-MAD, with D3's dispersion, relaxed 32 placings of 2 pairs of endings, and has a work of separation of 4.15 J/m² for this one", "TaC ends, before relaxing and in one cell of its face, in TaC, TaC at 2.2 Å", "ZrIr₃ ends, before relaxing and in one cell of its face, in Ir₂, ZrIr at 2.0 Å"], "other_endings": ["in the same DFT with ZrIr₃ ending in ZrIr, Ir₂ at 2.0 Å, which ranks 0.61 J/m² behind: contact potential +1.19 eV and work of separation 3.30 J/m², with a bare work function of 4.73 eV for ZrIr₃ and Ir–C nearest across (its joined cell's furthest atom, of Ir, moved 0.28 Å)"], "bonding": "shortest distance across 2.19 Å (Ir–C, the film's atom first); contacts within 1.17 times their covalent radii and 0.7 Å of both atoms' shortest: Ir–C 10.1 per nm² at 2.19–2.25 Å, Ir–Ta 22.7 per nm² at 2.51–2.87 Å", "structure": {"cell_A": [[6.301, 6.301, 0.0], [-6.301, 6.301, 0.0], [0.0, 0.0, 38.4]], "symbols": "Ta C Ta C Ta C Ta C Ta C Ta C Ta C Ta C Ta C Ta C Ta C Ta C Ta C Ta C Ta C Ta C Ta C Ta C Ta C Ta C Ta C Ta C Ta C Ta C Ta C Ta C Ta C Ta C Ta C Ta C Ta C Ta C Ta C Ta C Ta C Ta C Ta C Ta C Ta C Ta C Ta C Ta C Ta C Ta C Ta C Ta C Ta C Ta C Zr Ir Ir Ir Zr Ir Ir Ir Zr Ir Ir Ir Zr Ir Ir Ir Zr Ir Ir Ir Zr Ir Ir Ir Zr Ir Ir Ir Zr Ir Ir Ir Zr Ir Ir Ir Zr Ir Ir Ir Zr Ir Ir Ir Zr Ir Ir Ir Zr Ir Ir Ir Zr Ir Ir Ir Zr Ir Ir Ir", "substrate_atoms": 96, "positions_from_the_learned_potential_A": [[-1.57, 4.73, 7.86], [-3.15, 6.3, 7.64], [-3.15, 3.15, 10.0], [-1.57, 4.73, 9.92], [-1.58, 4.73, 12.17], [-0.0, 3.15, 12.17], [-3.15, 3.15, 14.38], [-1.58, 4.72, 14.4], [-1.57, 4.7, 16.6], [3.15, 9.45, 16.6], [3.15, 9.44, 18.73], [-1.6, 4.7, 18.88], [-1.57, 7.88, 7.86], [-3.15, 9.45, 7.64], [-3.15, 6.3, 10.0], [-1.57, 7.88, 9.92], [-1.58, 7.88, 12.17], [-0.0, 6.3, 12.17], [-3.15, 6.3, 14.38], [-1.58, 7.88, 14.4], [-1.56, 7.89, 16.6], [-3.15, 6.3, 16.61], [-3.14, 6.3, 18.77], [-1.56, 7.85, 18.88], [-4.72, 7.88, 7.86], [0.0, 3.15, 7.64], [-6.3, 6.3, 10.0], [-4.72, 7.88, 9.92], [1.58, 1.58, 12.17], [-3.15, 6.3, 12.17], [6.3, 6.3, 14.38], [1.58, 1.58, 14.4], [1.57, 1.59, 16.6], [-6.3, 6.3, 16.6], [-6.29, 6.3, 18.73], [-4.7, 7.89, 18.88], [1.58, 4.73, 7.86], [0.0, 6.3, 7.64], [0.0, 3.15, 10.0], [1.58, 4.73, 9.92], [1.58, 4.73, 12.17], [3.15, 3.15, 12.17], [0.0, 3.15, 14.4], [1.57, 4.73, 14.4], [1.56, 4.72, 16.6], [0.0, 3.15, 16.67], [-0.0, 3.15, 18.9], [1.56, 4.75, 18.88], [1.58, 7.88, 7.86], [0.0, 9.45, 7.64], [0.0, 6.3, 10.0], [1.58, 7.88, 9.92], [1.58, 7.88, 12.17], [3.15, 6.3, 12.17], [-0.0, 6.3, 14.38], [1.57, 7.88, 14.4], [1.56, 7.89, 16.6], [-0.0, 6.3, 16.6], [-0.0, 6.3, 18.73], [1.6, 7.89, 18.88], [-4.72, 4.73, 7.86], [-6.3, 6.3, 7.64], [0.0, 9.45, 10.0], [-4.72, 4.73, 9.92], [1.58, 11.03, 12.17], [3.15, 9.45, 12.17], [-0.0, 9.45, 14.4], [1.57, 11.02, 14.4], [1.55, 11.01, 16.61], [0.0, 9.45, 16.69], [-0.0, 9.45, 18.95], [-4.74, 4.75, 18.88], [-1.57, 11.03, 7.86], [3.15, 6.3, 7.64], [-3.15, 9.45, 10.0], [-1.57, 11.03, 9.92], [4.73, 4.73, 12.17], [-0.0, 9.45, 12.17], [-3.15, 9.45, 14.38], [-1.58, 11.02, 14.4], [-1.56, 11.0, 16.6], [-3.15, 9.45, 16.6], [3.14, 3.16, 18.73], [4.7, 4.71, 18.88], [-1.57, 1.58, 7.86], [-3.15, 3.15, 7.64], [3.15, 6.3, 10.0], [-1.57, 1.58, 9.92], [4.73, 7.88, 12.17], [6.3, 6.3, 12.17], [3.15, 6.3, 14.38], [-1.57, 1.58, 14.4], [-1.55, 1.57, 16.6], [3.15, 6.3, 16.61], [3.16, 6.3, 18.77], [4.75, 7.85, 18.88], [-0.01, 9.45, 30.76], [1.25, 6.92, 30.72], [1.88, 8.82, 28.85], [-0.64, 7.56, 28.84], [-0.01, 9.45, 26.84], [1.25, 6.93, 26.88], [1.87, 8.81, 24.91], [-0.65, 7.57, 24.91], [-0.01, 9.45, 22.96], [1.21, 6.94, 22.93], [1.84, 8.77, 20.95], [-0.69, 7.61, 20.95], [3.77, 8.19, 30.76], [5.03, 5.66, 30.72], [-0.64, 1.26, 28.85], [3.14, 6.3, 28.84], [3.77, 8.19, 26.84], [5.03, 5.67, 26.88], [-0.64, 1.26, 24.91], [3.14, 6.3, 24.88], [3.78, 8.25, 22.99], [5.08, 5.66, 22.93], [-0.77, 1.32, 20.92], [3.14, 6.3, 21.28], [-1.27, 5.67, 30.76], [-0.01, 3.14, 30.72], [0.62, 5.04, 28.85], [-1.9, 3.78, 28.84], [-1.27, 5.67, 26.84], [-0.01, 3.15, 26.88], [0.62, 5.04, 24.91], [-1.9, 3.78, 24.91], [-1.21, 5.66, 22.99], [-0.01, 3.15, 22.9], [0.76, 4.97, 20.92], [-1.83, 3.91, 20.92], [2.51, 4.41, 30.76], [-2.53, 8.18, 30.72], [-1.9, 10.08, 28.85], [1.88, 2.52, 28.84], [2.51, 4.41, 26.84], [-2.53, 8.19, 26.88], [-1.89, 10.09, 24.91], [1.88, 2.51, 24.92], [2.5, 4.34, 22.99], [-2.53, 8.23, 22.93], [-1.85, 10.13, 20.95], [1.82, 2.38, 20.92], [-5.05, 6.93, 30.76], [-3.79, 4.4, 30.72], [-3.16, 6.3, 28.85], [0.62, 11.34, 28.84], [-5.05, 6.93, 26.84], [-3.79, 4.41, 26.88], [-3.16, 6.3, 24.89], [0.63, 11.33, 24.91], [-5.12, 6.94, 22.99], [-3.8, 4.36, 22.93], [-3.16, 6.3, 21.28], [0.68, 11.29, 20.95]], "relaxed_positions_A": [[-1.57, 4.73, 7.86], [-3.15, 6.3, 7.64], [-3.15, 3.15, 10.0], [-1.57, 4.73, 9.92], [-1.58, 4.73, 12.17], [0.0, 3.15, 12.17], [-3.14, 3.15, 14.44], [-1.58, 4.73, 14.41], [-1.57, 4.73, 16.63], [3.15, 9.45, 16.65], [3.15, 9.45, 18.79], [-1.6, 4.71, 18.93], [-1.57, 7.88, 7.86], [-3.15, 9.45, 7.64], [-3.15, 6.3, 10.0], [-1.57, 7.88, 9.92], [-1.58, 7.88, 12.17], [0.0, 6.3, 12.17], [-3.15, 6.3, 14.44], [-1.57, 7.87, 14.41], [-1.57, 7.89, 16.64], [-3.15, 6.3, 16.65], [-3.15, 6.3, 18.83], [-1.56, 7.85, 18.92], [-4.72, 7.88, 7.86], [0.0, 3.15, 7.64], [-6.3, 6.3, 10.0], [-4.72, 7.88, 9.92], [1.58, 1.58, 12.17], [-3.15, 6.3, 12.17], [6.3, 6.31, 14.44], [1.58, 1.58, 14.41], [1.57, 1.57, 16.63], [-6.3, 6.3, 16.65], [-6.3, 6.3, 18.79], [-4.7, 7.89, 18.93], [1.58, 4.73, 7.86], [0.0, 6.3, 7.64], [0.0, 3.15, 10.0], [1.58, 4.73, 9.92], [1.58, 4.73, 12.17], [3.15, 3.15, 12.17], [-0.0, 3.15, 14.43], [1.57, 4.73, 14.41], [1.58, 4.72, 16.63], [0.0, 3.15, 16.68], [-0.0, 3.15, 18.9], [1.56, 4.75, 18.93], [1.58, 7.88, 7.86], [0.0, 9.45, 7.64], [0.0, 6.3, 10.0], [1.58, 7.88, 9.92], [1.58, 7.88, 12.17], [3.15, 6.3, 12.17], [-0.0, 6.3, 14.44], [1.58, 7.88, 14.41], [1.56, 7.88, 16.64], [-0.0, 6.3, 16.65], [0.0, 6.3, 18.79], [1.6, 7.89, 18.92], [-4.72, 4.73, 7.86], [-6.3, 6.3, 7.64], [0.0, 9.45, 10.0], [-4.72, 4.73, 9.92], [1.58, 11.03, 12.17], [3.15, 9.45, 12.17], [-0.0, 9.45, 14.44], [1.57, 11.03, 14.41], [1.57, 11.01, 16.64], [0.0, 9.45, 16.7], [-0.0, 9.45, 18.97], [-4.74, 4.75, 18.92], [-1.57, 11.03, 7.86], [3.15, 6.3, 7.64], [-3.15, 9.45, 10.0], [-1.57, 11.03, 9.92], [4.73, 4.73, 12.17], [0.0, 9.45, 12.17], [-3.15, 9.45, 14.44], [-1.58, 11.02, 14.41], [-1.56, 11.02, 16.64], [-3.15, 9.45, 16.65], [3.15, 3.15, 18.79], [4.7, 4.71, 18.92], [-1.57, 1.58, 7.86], [-3.15, 3.15, 7.64], [3.15, 6.3, 10.0], [-1.57, 1.58, 9.92], [4.73, 7.88, 12.17], [6.3, 6.3, 12.17], [3.15, 6.3, 14.44], [-1.58, 1.57, 14.41], [-1.58, 1.58, 16.63], [3.15, 6.3, 16.65], [3.15, 6.3, 18.83], [4.74, 7.85, 18.93], [-0.0, 9.45, 30.81], [1.26, 6.92, 30.77], [1.89, 8.82, 28.9], [-0.63, 7.55, 28.89], [-0.01, 9.45, 26.89], [1.26, 6.93, 26.93], [1.87, 8.81, 24.97], [-0.64, 7.57, 24.97], [-0.01, 9.45, 23.0], [1.2, 6.94, 22.98], [1.85, 8.74, 20.99], [-0.72, 7.6, 20.99], [3.78, 8.19, 30.81], [5.04, 5.66, 30.77], [-0.63, 1.26, 28.9], [3.15, 6.29, 28.89], [3.77, 8.19, 26.89], [5.04, 5.67, 26.93], [-0.64, 1.26, 24.97], [3.15, 6.3, 24.95], [3.79, 8.25, 23.06], [5.09, 5.66, 22.98], [-0.79, 1.32, 20.97], [3.14, 6.3, 21.34], [-1.26, 5.67, 30.81], [0.0, 3.14, 30.77], [0.63, 5.04, 28.9], [-1.89, 3.77, 28.89], [-1.27, 5.67, 26.89], [-0.0, 3.15, 26.93], [0.63, 5.04, 24.97], [-1.89, 3.78, 24.97], [-1.2, 5.65, 23.06], [-0.0, 3.15, 22.95], [0.78, 4.97, 20.97], [-1.83, 3.93, 20.97], [2.52, 4.41, 30.81], [-2.52, 8.18, 30.77], [-1.89, 10.08, 28.9], [1.89, 2.51, 28.89], [2.51, 4.41, 26.89], [-2.52, 8.19, 26.93], [-1.88, 10.09, 24.97], [1.88, 2.51, 24.97], [2.5, 4.35, 23.06], [-2.52, 8.24, 22.98], [-1.86, 10.16, 20.99], [1.82, 2.36, 20.97], [-5.04, 6.93, 30.81], [-3.78, 4.4, 30.77], [-3.15, 6.3, 28.9], [0.63, 11.34, 28.89], [-5.05, 6.93, 26.89], [-3.78, 4.41, 26.93], [-3.16, 6.3, 24.95], [0.63, 11.33, 24.97], [-5.11, 6.94, 23.06], [-3.79, 4.35, 22.98], [-3.16, 6.3, 21.34], [0.71, 11.3, 20.99]], "largest_force_eV_per_A": 0.074}, "run_times": ["structure search with the learned potential PET-MAD and D3 (156 atoms): 245 s on 16 vCPUs (AMD EPYC).", "r²SCAN+rVV10 relaxation of a slab in our DFT code, 6 runs (60 to 156 atoms): 104 to 1,219 s each on 16 vCPUs (AMD EPYC, Intel Xeon).", "r²SCAN+rVV10 single point of a slab in our DFT code, 5 runs (60 to 156 atoms): 66 to 405 s each on 16 vCPUs (AMD EPYC, Intel Xeon)."]}